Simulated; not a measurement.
{"formula": "C16H13N3S", "space_group": "P-1", "property": "spin–orbit splittings at the band edges", "method": {"name": "r²SCAN with spin–orbit coupling", "program": "dft", "known_error": "In our tests on 11 semiconductors with no atom heavier than tellurium, r²SCAN's split-off energies were typically 5% under the measured ones (in Carrier and Wei, arXiv:cond-mat/0403409), while its gaps are usually too narrow, and its spin splittings have had only one test against measurement (Sakano et al., arXiv:1205.3005)."}, "notes": ["The bands, and so the gap, were made self-consistent with spin–orbit coupling, with no atom moved.", "The crystal has an inversion, which with time reversal keeps every level twofold, so no band's spins are split.", "Coordinates of k are in the reciprocal axes of the conventional cell.", "The remaining notes are on the crystal's structure and ground state.", "In a crystal of molecules, the gap in r²SCAN+rVV10 was typically 35 to 45% narrower than by G₀W₀ in our tests."], "structure": {"cell": {"a": 8.438, "b": 8.98, "c": 10.701, "alpha": 60.58, "beta": 67.41, "gamma": 82.88}, "sites": [["C", "2i", 0.0231, 0.3305, 0.3328], ["C", "2i", 0.0404, 0.1974, 0.5886], ["C", "2i", 0.0681, 0.4692, 0.1807], ["C", "2i", 0.1073, 0.3156, 0.4295], ["C", "2i", 0.1149, 0.8997, 0.352], ["C", "2i", 0.1239, 0.7791, 0.6117], ["C", "2i", 0.1345, 0.1666, 0.692], ["C", "2i", 0.1934, 0.8913, 0.4496], ["C", "2i", 0.2682, 0.4252, 0.3572], ["C", "2i", 0.2438, 0.9189, 0.0594], ["C", "2i", 0.2953, 0.5194, 0.4203], ["C", "2i", 0.3537, 0.9825, 0.3877], ["C", "2i", 0.3982, 0.4347, 0.2232], ["C", "2i", 0.4486, 0.6192, 0.3522], ["C", "2i", 0.4224, 0.3745, 0.7793], ["C", "2i", 0.4485, 0.4664, 0.844], ["H", "2i", 0.0951, 0.2471, 0.7476], ["H", "2i", 0.1085, 0.033, 0.7832], ["H", "2i", 0.1446, 0.6942, 0.8213], ["H", "2i", 0.1303, 0.9137, 0.0365], ["H", "2i", 0.1958, 0.5149, 0.5231], ["H", "2i", 0.2729, 0.1918, 0.6271], ["H", "2i", 0.3073, 0.8429, 0.6651], ["H", "2i", 0.2739, 0.7899, 0.129], ["H", "2i", 0.3538, 0.9817, 0.9505], ["H", "2i", 0.3005, 0.3009, 0.8303], ["H", "2i", 0.3818, 0.3587, 0.1751], ["H", "2i", 0.3471, 0.4648, 0.9445], ["H", "2i", 0.4683, 0.6894, 0.4039], ["N", "2i", 0.0908, 0.5842, 0.0583], ["N", "2i", 0.1981, 0.77, 0.705], ["N", "2i", 0.4876, 0.0478, 0.3467], ["S", "2i", 0.2203, 0.0458, 0.1543]], "relaxed_in": "r²SCAN+rVV10", "starting_structure": "a measured one from the Crystallography Open Database"}, "values": {"r²SCAN_gap_without_the_coupling_eV": 2.42, "r²SCAN_gap_with_the_coupling_eV": 2.42, "valence_top_at": "Γ", "conduction_bottom_at": "zone-boundary point k = (0, 0, 0.5)", "valence_spin_splitting_meV": 0, "valence_spin_splitting_coefficient_α_eV_Å": 0, "conduction_spin_splitting_meV": 0, "conduction_spin_splitting_coefficient_α_eV_Å": 0}, "ground_state": {"method": "r²SCAN+rVV10", "program": "dft", "energy_above_hull_meV_per_atom": 222, "magnetic_order": "none"}, "notes_on_the_results": {"notes": ["Without the coupling, neither edge is a threefold level that lies clear of the other bands, so no split-off energy is given.", "The remaining notes are on the crystal's structure and ground state.", "Its volume ends 6% smaller than in the measured structure from which it began. The calculation leaves out thermal and zero-point expansion."]}, "run_times": {"this_property": ["r²SCAN single point, 2 runs (66 atoms): 6 s (18 k-points) and 33 s (80 k-points) on 16 vCPUs.", "r²SCAN single point with band energies, 2 runs (66 atoms, 18 k-points): 15 s (bands at 76 k-points) and 17 s (bands at 14 k-points) on 16 vCPUs.", "r²SCAN+SOC single point with band energies (66 atoms, 18 k-points, with a search for the band edges over many further k-points): 18 s on 16 vCPUs (AMD EPYC).", "Together these used 24 vCPU-minutes."]}}